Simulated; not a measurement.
{"step": "CCHNHC* → CCHNC* + H*", "face": "Ni(111)", "about": "Part of a network of reactions for the thermal atomic layer deposition of Ni on itself. The slab was cut from the crystal at rev-vdW-DF2's lattice (a = 3.497 Å), and is 6.1 Å thick, with its lowest 50% of atoms held. It's a magnet in rev-vdW-DF2, with up to 0.7 μB on an atom, and the learned potentials that proposed its structures take no spin. In rev-vdW-DF2's tests of this slab with Cl, CO and an adatom, a finer k-mesh than the energies' moved an energy of adsorption by up to 0.01 eV (0.8%), a wider cell (where the site was the same) by 0.007 eV (0.4%), and more held layers by 0.01 eV (0.6%), where the percentages are of those energies' mean size. r²SCAN+rVV10 makes the clean slab a stronger magnet than rev-vdW-DF2 does (0.81 μB an atom against 0.65), and can stand apart on it: counted from CH₄ and H₂, it puts a C atom 0.48 eV higher, against at most 0.13 on the pure metals without spin.", "method": "Plane-wave PAW DFT in our DFT code. rev-vdW-DF2 made the structures and vibrations, from starts that learned potentials proposed, and r²SCAN+rVV10, optB88-vdW and RPBE are single points on those structures. optB88-vdW is close kin to rev-vdW-DF2, so their agreement shows little, and RPBE has no dispersion, so it binds large fragments too weakly. A star marks what is adsorbed. Each fragment is alone in its cell on a clean face, where a film that grows is crowded and rough. Energies are electronic, with no zero-point energy unless they say so. The slab is Ni64, with its lowest 32 atoms held, in a cell of 0.85 nm² by 22.5 Å, with a dipole correction. Its k-mesh is 2×2 shifted for structures and 3×3 shifted for energies, which are extrapolated from a Gaussian smearing of 0.2 eV. Each energy had a search for lower electronic states. rev-vdW-DF2's also tested for a magnet, and the other methods have spin only where it found one. Wavenumbers are with the slab held still, so by the reduced mass the stretch of a bond to one of its atoms is too low, by up to about half where that atom is much the lighter. Reactants and products are each at their lowest found, and apart, from runs that aren't among those timed here. Atoms count as bonded within 1.22 times the sum of their covalent radii plus 0.1 Å, and hollows of different stacking aren't told apart.", "search": "The learned potential PET-MAD began 18 scans and 40 guesses with the bonds half made, and refined the lowest, which it also tried at 24 other places. Another learned potential climbed from 32 copies of the lowest tops. DFT tried 4 of the lowest paths, and a lower one may exist. Moves between sites and conformers are taken to be faster than the step. One calculator jumped between all these structures, which is the likely cause of any warning on its trajectory's energy.", "known_errors": ["Against 15 barriers of small molecules on Ru, Rh, Ir and NiAl, derived from measurements (three are those of functionals that match molecular beams, one of them RPBE), the mean absolute error was 0.41 eV (46% of the mean size) in rev-vdW-DF2, 0.50 (55%) in r²SCAN+rVV10, 0.35 (39%) in optB88-vdW and 0.16 (18%) in RPBE. On average rev-vdW-DF2 put the 7 from the gas 0.56 eV (77%) too low, the 5 splittings on the surface 0.29 eV (31%) too low and the 3 recombinations 0.28 eV (22%) too high. In rev-vdW-DF2, 29 differences between them of over 0.2 eV (0.87 on average) were 58% off, and 86% had the right sign. So rev-vdW-DF2 missed our pass mark (0.2 eV and 25%, with differences under 50% off and 85% right in sign). RPBE met it. Trends between faces are barely tested. No measured case had a halogen, a precursor or a large ligand, or was on Mo or a silicide.", "A random 162 steps were searched again on PET-MAD alone, about three times as hard and from another seed. In rev-vdW-DF2 its top was over 0.1 eV lower (about 14% of a typical barrier) in 24, and that much higher in 11. Only 10 of the lower ones were converged saddles that lead to the products, and those were at most 0.5 eV lower.", "As a test of the program alone, VASP made r²SCAN+rVV10 single points on the same structures for 1099 steps of smaller fragments without spin. Its barriers differed from our DFT code's by a mean 0.004 eV (0.6% of their mean size), and by at most 0.03."], "outcome": "The top is a saddle that was converged on DFT's forces, with a negative curvature along its mode. DFT relaxations from its two sides gave the structures before and after it. Those could stop at 0.05 eV/Å, so either may be a shelf and no true minimum.", "top_above_the_reactants_eV": {"rev-vdW-DF2": 1.45, "r²SCAN+rVV10": 1.39, "optB88-vdW": 1.53, "RPBE": 1.65, "range": "0.26 eV, 17% of their mean size (0.14 eV without RPBE)"}, "reaction_energy_eV": {"rev-vdW-DF2": 0.07, "r²SCAN+rVV10": 0.06, "optB88-vdW": 0.06, "RPBE": 0.08, "range": "0.02 eV, of values near zero (0.01 eV without RPBE)", "signs": "agree"}, "rates": {"about": "By transition-state theory, at kT/h over the highest in free energy of the top and the two sides, with no tunnelling, diffusion or count of equivalent paths. Where two fragments meet, a constant is per site, and is to be multiplied by both coverages. The adsorbate's atoms vibrate harmonically on a rigid slab, with imaginary modes and those under 50 cm⁻¹ raised to that, which understates the entropy of what is loosely bound.", "°C": [200, 300, 400], "forward": {"rev-vdW-DF2_zero_point_change_to_the_top_eV": -0.2, "rev-vdW-DF2_prefactor_over_the_top_at_300_°C_per_s": "8.5e+12", "log10_rate_constant_per_s": {"rev-vdW-DF2": [-0.5, 1.9, 3.6], "r²SCAN+rVV10": [0.3, 2.5, 4.1], "optB88-vdW": [-1.3, 1.3, 3.1], "RPBE": [-2.6, 0.2, 2.2], "range": [2.9, 2.3, 1.9], "range_without_RPBE": [1.6, 1.2, 1.0]}}, "backward": {"rev-vdW-DF2_zero_point_change_to_the_top_eV": -0.05, "rev-vdW-DF2_prefactor_over_the_top_at_300_°C_per_s": "7.5e+12", "log10_rate_constant_per_s": {"rev-vdW-DF2": [-1.4, 1.1, 2.9], "r²SCAN+rVV10": [-0.8, 1.7, 3.4], "optB88-vdW": [-2.3, 0.4, 2.3], "RPBE": [-3.4, -0.5, 1.5], "range": [2.6, 2.2, 1.9], "range_without_RPBE": [1.5, 1.3, 1.1]}}}, "in_rev-vdW-DF2": {"apart": {"CCHNHC*": "C to 3 Ni (×2)", "CCHNC*": "C to 3 Ni (×2)", "H*": "H to 3 Ni"}, "along_the_path": {"before": {"eV_against_the_top_on_the_structures_mesh": -1.39, "parting_N4–H5_Å": 1.02, "bonded": "C to 3 Ni (×2)"}, "top": {"eV_against_the_top_on_the_structures_mesh": 0.0, "parting_N4–H5_Å": 1.48, "bonded": "C to 3 Ni (×2); C to 1 Ni; N to 1 Ni; H to 1 Ni"}, "after": {"eV_against_the_top_on_the_structures_mesh": -1.33, "parting_N4–H5_Å": 3.22, "bonded": "C to 3 Ni (×2); H to 3 Ni"}}, "at_the_top": {"bonds_to_the_slab_Å": {"C1–Ni(s)": [1.81, 1.9, 1.91], "C2–Ni(s)": [2.18], "N4–Ni(s)": [2.22], "H5–Ni(s)": [1.62], "C6–Ni(s)": [1.81, 1.88, 1.95]}, "own_bonds_Å": {"C1–C2": 1.4, "C2–H3": 1.09, "C2–N4": 1.44, "N4–C6": 1.34}, "bader_charge_e": -0.86, "bader_charges_e": {"C1": -0.42, "C2": 0.24, "H3": 0.09, "N4": -0.97, "H5": 0.1, "C6": 0.09}, "work_function_eV": {"clean": 5.33, "with_it": 5.11}, "d_band_centre_of_the_bonded_atoms_when_clean_eV": -1.46, "moment_of_the_cell_μB": {"clean": 41.45, "with_it": 38.89}, "largest_move_of_a_slab_atom_Å": 0.14, "wavenumbers_cm-1": "1291i 168 242 323 367 433 466 497 533 629 727 756 954 1141 1224 1333 1416 3092", "structure_Å": "C1 0.00 0.00 1.22; C2 0.59 -0.94 2.09; H3 0.10 -1.49 2.89; N4 2.03 -0.94 2.07; H5 2.50 -2.21 1.47; C6 2.50 -0.01 1.22; Ni(s) -1.24 0.72 0.11; Ni(s) 0.01 -1.52 0.07; Ni(s) 1.26 0.80 0.06; Ni(s) 2.54 -1.54 0.00; Ni(s) 3.76 0.70 0.13"}}, "run_times": ["a search for a fragment's poses with the learned potential PET-MAD (70 atoms): 517 s on 16 vCPUs (Intel Xeon).", "a search for a step's saddles with the learned potential PET-MAD (70 atoms): 684 s on 16 vCPUs (AMD EPYC).", "rev-vdW-DF2 search for a saddle and its ends in our DFT code, with the learned potential PET-MAD choosing the steps, 2 runs (70 atoms): 869 to 3,537 s each on 16 vCPUs (AMD EPYC, Intel Xeon).", "rev-vdW-DF2 relaxation of a slab in our DFT code (64 atoms): 78 s on 16 vCPUs (AMD EPYC).", "rev-vdW-DF2 single point on a slab in our DFT code, with a search for lower electronic states, 3 runs (64 to 70 atoms): 145 to 168 s each on 16 vCPUs (AMD EPYC, Intel Xeon).", "r²SCAN+rVV10 single point on a slab in our DFT code, with a search for lower electronic states, 2 runs (64 to 70 atoms): 550 to 1,175 s each on 16 vCPUs (Intel Xeon).", "optB88-vdW single point on a slab in our DFT code, with a search for lower electronic states, 2 runs (64 to 70 atoms): 158 to 307 s each on 16 vCPUs (AMD EPYC, Intel Xeon).", "RPBE single point on a slab in our DFT code, with a search for lower electronic states, 2 runs (64 to 70 atoms): 134 to 316 s each on 16 vCPUs (AMD EPYC, Intel Xeon).", "searches for saddles and their ends with a learned potential, and not DFT (70 atoms): 16 s on one shared H100.", "rev-vdW-DF2 force constants of an adsorbate by finite differences in our DFT code (70 atoms): 834 s on 16 vCPUs (AMD EPYC)."]}